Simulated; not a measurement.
{"formula": "Cu6MnTaSe8", "space_group": "F-43m", "property": "band gap", "method": {"name": "HSE06, without phonons or spin–orbit coupling, but for the values that name the coupling", "program": "dft", "known_error": "In our tests on 44 magnetic insulators of 3d metals, HSE06 missed the measured gap, mostly an edge of absorption, by 0.7 eV on average, and was usually too wide."}, "notes": ["HSE06 can hold up moments and open a false gap in a compound that is really a metal, as many with one d electron or a mixed valence are.", "That is with the moments along c, and is only an estimate, since a magnet's band edges may be other states in the two methods.", "The remaining notes are on the crystal's structure and ground state.", "r²SCAN can choose the wrong magnetic order, or give one to a crystal that really has none."], "caution": "The crystal's structure or ground state is in some doubt; see the notes after the results.", "values": {"band_gap_eV": 0.57, "gap_type": null, "least_direct_gap_eV": null, "band_gap_with_spin_orbit_eV": 0.53}, "structure": {"cell": {"a": 11.28}, "sites": [["Cu", "24f", 0.2487, 0, 0], ["Mn", "4a", 0, 0, 0], ["Ta", "4b", 0.5, 0.5, 0.5], ["Se", "16e", 0.1201, 0.1201, 0.1201], ["Se", "16e", 0.625, 0.625, 0.625]], "relaxed_in": "r²SCAN", "starting_structure": "a calculated one, made by putting other elements into a structure from the Materials Project or the Crystallography Open Database and relaxing it with the learned potential PET-OMat"}, "ground_state": {"method": "r²SCAN", "program": "dft", "energy_above_hull_meV_per_atom": 18, "band_gap_eV": 0.29, "band_gap_with_spin_orbit_eV": 0.25, "magnetic_order": "antiferromagnetic"}, "notes_on_the_results": {"notes": ["Whether the gap is direct is left open, since the calculated cell, of 32 atoms, is nearly 16 copies of a smaller one, whose bands it folds together.", "The gap with spin–orbit coupling is HSE06's, less the 0.04 eV that the coupling takes from the gap in r²SCAN on this structure.", "The coupling changes the ground state's gap, and its direct gaps on average, by so little that the bands are taken not to be inverted by it.", "The remaining notes are on the crystal's structure and ground state.", "The ground state's band edges weren't searched for again with spin–orbit coupling, so its gap with that may be too wide.", "Calculated moments can open a gap as narrow as this crystal's in one that is really a metal, as r²SCAN's do in TaSe₂, though a real gap may also be wider."]}, "run_times": {"this_property": ["HSE06 single point with band energies, 2 runs (32 atoms, 8 k-points, spin-polarised): 2.9 min (bands at 4 k-points) and 3.8 min (bands at 6 k-points) on 32 vCPUs (AMD EPYC).", "PBEsol+U single point, 2 runs (32 atoms, 4 k-points, spin-polarised): 23 to 35 s each on 4 vCPUs (AMD EPYC).", "PBEsol+U search for the lowest filling of the orbitals (32 atoms, 4 k-points, spin-polarised, light settings): 49 s on 4 vCPUs (AMD EPYC).", "HSE06 single point with band energies (32 atoms, 8 k-points, bands at 6 k-points, spin-polarised): 15 min on 32 vCPUs (AMD EPYC).", "Together these used 12 vCPU-hours."]}}